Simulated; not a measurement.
{"formula": "CeCoIn5", "space_group": "P4/mmm", "property": "the elastic constants, and the bulk, shear and Young's moduli", "method": {"name": "small strains, starting from the crystal as relaxed in r²SCAN", "program": "VASP 6.6.1", "run_in": "r²SCAN", "as_run": ["VASP strained the relaxed crystal, in r²SCAN."], "in_general": "The cell is strained slightly along each independent direction, its atoms are relaxed, and the elastic constants are read from the stresses, in the ground state's own method and magnetic order. The moduli are Hill's means for a dense polycrystal at 0 K. They say how a perfect crystal gives at first, and nothing of when it yields or breaks. Our DFT code, VASP or ABINIT gives the forces and stresses, and our own scripts fit the constants to them. Outside our DFT code they also relax the atoms, and they correct VASP's stress for its cutoff."}, "notes": ["VASP strained the relaxed crystal, in r²SCAN."], "structure": {"cell": {"a": 4.635, "c": 7.504}, "sites": [["Ce", "1a", 0, 0, 0], ["Co", "1b", 0, 0, 0.5], ["In", "1c", 0.5, 0.5, 0], ["In", "4i", 0, 0.5, 0.3089]], "relaxed_in": "r²SCAN", "starting_structure": "a measured one from the Crystallography Open Database"}, "values": {"bulk_modulus_in_GPa": null, "shear_modulus_in_GPa": null, "Young's_modulus_in_GPa": null}, "notes_on_the_results": {"notes": ["Stiffness: no result. A strained cell's calculation didn't finish."]}, "run_times": {"this_calculation": ["The learned potential PET-OMat, finite-difference Hessian to precondition DFT's relaxation (14 atoms): 14 s on 4 vCPUs (AMD EPYC).", "VASP, r²SCAN relaxation in a fixed cell for the elastic constants, unfinished (14 atoms, 648 k-points, spin-polarised): 5.0 h on 32 vCPUs (AMD EPYC).", "Together these used 160 vCPU-hours."]}}